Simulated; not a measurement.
{"formula": "Ba2GdAmO6", "space_group": "Fm-3m", "property": "relaxed structure and formation energy", "method": {"name": "r²SCAN", "program": "dft", "known_error": "On compounds of Pa to Cm in our tests, with or without rVV10, it missed over 50 measured formation enthalpies by 0.07 to 0.08 eV per atom and 147 volumes by 2.2% on average."}, "notes": ["DFT took every step of the relaxation. No distortion of lower symmetry was looked for, except any that an order of spins or orbitals brings, so the crystal may be unstable against one.", "The values with spin–orbit coupling rest on a further run, with no atom moved and the spins started along c. All the others leave it out. With Pa to Cm we haven't tested the coupling's effect on the formation energy against measurement, and it can differ much between functionals and between programs.", "The hull is built from a list of measured and predicted phases of these elements, in the same method. Most of those were relaxed by a learned potential and then loosely by DFT, which in a few left the potential's cell as it was.", "In our tests the cohesive energies of Th to Cm missed by up to 1 eV per atom.", "The density takes Am's mass number as 243.", "Our list of phases has no other structure of this formula, so none was compared.", "Nearly all the compounds of Am from which the hull is built are copies of like elements' compounds, so a missing competing phase is likelier than usual.", "A partly filled 5f shell has several states in r²SCAN, and a calculation can end in one that is up to 0.1 eV per atom above the lowest, with another gap and another ranking of the magnetic orders. In our tests against measurement, r²SCAN bound trivalent americium too weakly, by about 0.8 eV for each Am atom, and tetravalent by 0.4. So it can make americium divalent where it really isn't.", "The moments on americium are the spins alone, without the orbital moment, which opposes the spin and is usually as large or larger. The real moments on americium, and their order, may be quite different, or they may vanish.", "Americium has no stable isotope, so this crystal is radioactive.", "Its gap is called direct or indirect in the zone of the magnetic cell, which is twice as large as the crystal's primitive cell and folds its bands. r²SCAN puts the filled 5f levels of americium too high and the empty ones too low, so the real gap may be much wider than r²SCAN's, as it was by 1.5 to 2 eV in our tests of three dioxides.", "With spin–orbit coupling a gap in r²SCAN is usually too narrow, so it needn't be nearer the real one than the gap without.", "r²SCAN can choose the wrong magnetic order, or give one to a crystal that really has none."], "values": {"formation_energy_eV_per_atom": -3.137, "energy_above_hull_meV_per_atom": 0, "cohesive_energy_eV_per_atom": 5.88, "band_gap_eV": 1.75, "gap_is_direct": false, "least_direct_gap_eV": 1.79, "density_g_per_cm3": 7.7, "volume_Å3_per_atom": 16.64, "magnetic_order": "antiferromagnetic", "kind_of_order_is_decided_in_this_method": true, "net_moment_μB_per_formula_unit": 0.0, "formation_energy_with_spin_orbit_eV_per_atom": -3.198, "band_gap_with_spin_orbit_eV": 1.43, "dimensions_of_bonding": 3, "is_polar": false, "nearest_neighbours_Å": {"Am–O": 2.12, "Gd–O": 2.25, "Ba–O": 3.09}, "neighbours": {"Ba": "12 O at 3.09 Å [BaO₁₂ cuboctahedron]", "Gd": "6 O at 2.25 Å [GdO₆ octahedron]", "Am": "6 O at 2.12 Å [AmO₆ octahedron]", "O": "1 Am at 2.12 Å, 1 Gd at 2.25 Å and 4 Ba at 3.09 Å"}, "shortest_distances_of_other_pairs_Å": {"Ba–Gd": 3.78, "Ba–Am": 3.78}, "lowest_mixture_of_other_formulas": [{"formula": "Ba17Am11O42", "space_group": "P-1", "share_of_atoms": 0.438, "formation_energy_eV_per_atom": -2.955, "structure_is_by_analogy": true}, {"formula": "Ba3AmO6", "space_group": "P2_1/c", "share_of_atoms": 0.312, "formation_energy_eV_per_atom": -2.779, "structure_is_by_analogy": true}, {"formula": "Gd2O3", "space_group": "Ia-3", "share_of_atoms": 0.25, "formation_energy_eV_per_atom": -3.722, "structure_is_from": "the Materials Project"}], "energy_above_that_mixture_meV_per_atom": -45}, "structure": {"cell": {"a": 8.731}, "sites": [["Ba", "8c", 0.25, 0.25, 0.25], ["Gd", "4a", 0, 0, 0], ["Am", "4b", 0.5, 0.5, 0.5], ["O", "24e", 0.2575, 0, 0]], "relaxed_in": "r²SCAN", "before_relaxation": {"source": "a guess, made by putting other elements into another crystal's structure, with its cell estimated from like compounds, by learned potentials and a fit to DFT's volumes", "left_out_as_compressed": true, "compared_with": "the relaxed cell, which is over 3% larger"}}, "notes_on_the_results": {"notes": ["Through its 12 O, Ba shares faces with 6 Ba, 4 Gd and 4 Am, and corners with 12 Ba. Through its 6 O, Gd shares faces with 8 Ba, and corners with 6 Am. Through its 6 O, Am shares faces with 8 Ba, and corners with 6 Gd.", "The formation energy is relative to bcc Ba, ferromagnetic hcp Gd, distorted double hcp Am (antiferromagnetic in r²SCAN, unlike the real metal) and O₂ molecules.", "The relaxed crystal is itself among the listed phases, one built by analogy with a form of Ba₂GdUO₆."]}, "run_times": {"relaxation_and_ground_state": ["r²SCAN single point, 9 runs (spin-polarised): from 10 s (10 atoms, 4×4×4 k-mesh, light settings) to 79 s (40 atoms, 16 k-points, light settings) on 4 vCPUs (Intel Xeon), summing to 5.4 min.", "r²SCAN single point (20 atoms, 108 k-points, spin-polarised): 27 s on 16 vCPUs (Intel Xeon).", "r²SCAN relaxation (10 atoms, 4×4×4 k-mesh, spin-polarised, 5 steps): 58 s on 4 vCPUs (Intel Xeon).", "r²SCAN single point with band energies, 2 runs (20 atoms, 108 k-points, spin-polarised): 27 s (bands at 19 k-points) and 62 s (bands at 41 k-points) on 16 vCPUs (Intel Xeon).", "r²SCAN single point with band energies (20 atoms, 25 k-points, bands at 8 k-points, spin-polarised): 49 s on 4 vCPUs (Intel Xeon).", "r²SCAN+SOC single point with band energies, 2 runs (20 atoms, 25 k-points): 2.6 min (bands at 8 k-points) and 11 min (with a search for the band edges over many further k-points) on 16 vCPUs (Intel Xeon).", "Together these used 4.7 vCPU-hours."]}}